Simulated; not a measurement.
{"formula": "NdCuAl", "space_group": "P-62m", "property": "orbital make-up of the electronic states", "method": {"name": "r²SCAN, with Löwdin's projections of the states", "program": "our DFT code", "known_error": "In our tests on 61 crystals, our DFT code and VASP agreed within 0.05 eV on a centre and 1 point on a share nine times in ten, but another choice of orbitals often changes a share by 10 to 60% of itself, and typically moves a centre by 0.1 eV, or by 0.3 for an early metal's d and 0.7 for a metal's p."}, "notes": ["Our DFT code projects the states on free atoms' orbitals, made orthogonal by Löwdin's method, and our own script averages over energy, so counts and shares are approximate.", "A shell's centre is the mean energy of the middle 80% of its filled states, over all its element's atoms, and its marks are the means around their 10% and 90% points. Its count includes its share of the bonds, so a formally empty shell has one too.", "Energies are from the Fermi level, and states are counted down to −12 eV, or −17 for Nd 5d and Al 3p. A shell may have gaps between its marks, so its centre is a mean and needn't be a level. Weight in a distant band can pull a mark far out, and the centre too.", "Densities of states are of both spins, and are converged to about 5%, except beside narrow peaks and in dips. Those at the Fermi level are averaged over about 0.1 eV, so beside a steep edge they take in its tail.", "The rest of the states lies in shells that aren't named, such as most elements' outer s, or in no orbital, as between the atoms. Most metals' empty p shells aren't projected on, so their neighbours' counts and shares take in part of that weight.", "The d shell of Nd is wide enough to take in part of the neighbours' states, so its weight in the filled states and at the Fermi level can be too high.", "The remaining notes are on the crystal's structure and ground state.", "Nd is calculated as trivalent, with its 4f electrons held in the core, so their moment and levels are left out. Its PAW file is pslibrary's, regenerated with an added f projector that was set by agreement with VASP."], "caution": "The crystal's structure or ground state is in some doubt; see the notes after the results.", "structure": {"cell": {"a": 7.222, "c": 4.074}, "sites": [["Nd", "3f", 0.4185, 0, 0], ["Cu", "1a", 0, 0, 0], ["Cu", "2d", "1/3", "2/3", 0.5], ["Al", "3g", 0.7738, 0, 0.5]], "relaxed_in": "r²SCAN", "starting_structure": "a calculated one from the Materials Project"}, "values": {"filled_shells": {"Nd 5d": {"electrons_per_atom": 2.4, "centre_eV": -2.1, "lower_mark_eV": -4.7, "upper_mark_eV": -0.3}, "Cu 3d": {"electrons_per_atom": 9.7, "centre_eV": -3.4, "lower_mark_eV": -3.8, "upper_mark_eV": -2.9}, "Al 3p": {"electrons_per_atom": 2.4, "centre_eV": -2.31, "lower_mark_eV": -5.5, "upper_mark_eV": -0.4}}, "states_at_the_fermi_level_per_eV_per_atom": 0.63, "mean_states_per_eV_per_atom_in_ranges_from_the_fermi_level": {"−1.5 to 0 eV": 0.6, "−0.3 to 0 eV": 0.54, "0 to 0.3 eV": 0.63, "0 to 1.5 eV": 0.54}, "shares_at_the_fermi_level_percent": {"Nd 5d": 53, "Al 3p": 26, "Cu 3d": 5, "the rest": 16}, "states_at_the_fermi_level_per_eV_per_atom_of_its_element": {"Nd 5d": 0.99, "Cu 3d": 0.097, "Al 3p": 0.49}}, "ground_state": {"method": "r²SCAN", "program": "our DFT code", "energy_above_hull_meV_per_atom": 0, "magnetic_order_without_4f_moments": "none"}, "notes_on_the_results": {"notes": ["Within 1.5 eV of the Fermi level the density of states, per eV and atom and averaged over about 0.1 eV, is highest (0.67) at −0.55 eV. It stays above half of that from −1.73 to +0.68 eV, which reaches beyond those 1.5 eV. Within 1.5 eV of the Fermi level it is lowest (0.33) at +0.70 eV.", "The remaining notes are on the crystal's structure and ground state.", "Learned potentials relaxed some other structures of this formula and put them higher, and DFT didn't calculate them, so one may still be lower."]}, "run_times": {"this_property": ["Our DFT code, r²SCAN single point with density of states (9 atoms, 324 k-points, 1,936-point k-mesh for the density of states): 25 s on 16 vCPUs (AMD EPYC)."]}}